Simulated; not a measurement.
{"formula": "Ca2MgPt3Ge4", "space_group": "P-4m2", "property": "Bader charges", "method": {"name": "r²SCAN, with Bader's analysis of the density", "program": "our DFT code", "known_error": "In our tests on over 100 crystals, our DFT code's and VASP's mean charges of an element differed by 0.01 e in the median, and by about 0.3 e at most, in perchlorates, where our DFT code's match a calculation with all the electrons."}, "notes": ["Sites are numbered by element in the order of the structure's list, and are given only where an element's atoms differ by 0.05 e or more.", "A Bader charge is not an oxidation state: in a salt it's usually smaller, and in an alloy it also counts how the atoms share the space.", "Our own script averages the atoms' charges, and gives any maximum of the density on a bond between two like atoms of a non-metal or metalloid to those atoms.", "Electrons between the atoms, as in an electride, count as an atom's unless the density has a maximum there.", "The values leave out spin–orbit coupling."], "values": {"mean_charges_e": {"Ca": 1.44, "Mg": 1.57, "Pt": -1.33, "Ge": -0.12}, "charges_of_unlike_sites_e": {"Pt1": -1.39, "Pt2": -1.3, "Ge1": 0.41, "Ge2": 0.43, "Ge3": -0.66}, "mean_basin_volumes_Å3": {"Ca": 13.9, "Mg": 6.1, "Pt": 26.3, "Ge": 19.9}}, "structure": {"cell": {"a": 4.251, "c": 10.649}, "sites": [["Ca", "2g", 0, 0.5, 0.2539], ["Mg", "1a", 0, 0, 0], ["Pt", "1b", 0.5, 0.5, 0], ["Pt", "2g", 0, 0.5, 0.6233], ["Ge", "1c", 0.5, 0.5, 0.5], ["Ge", "1d", 0, 0, 0.5], ["Ge", "2g", 0, 0.5, 0.8546]], "relaxed_in": "r²SCAN", "starting_structure": "a calculated one from the Alexandria database"}, "ground_state": {"method": "r²SCAN", "program": "our DFT code", "energy_above_hull_meV_per_atom": 52, "magnetic_order": "none"}, "run_times": {"this_property": ["Our DFT code, r²SCAN single point with Bader charges (10 atoms, 432 k-points): 37 s on 4 vCPUs (AMD EPYC)."]}}